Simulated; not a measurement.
{"formula": "AgRhNpO6", "space_group": "P-31c", "property": "magnetic ground state among collinear orders", "method": {"name": "r²SCAN", "program": "dft", "known_error": "On compounds of Ce, Yb and the actinides in our tests, it told rightly whether a magnet has a net moment or is an antiferromagnet in 29 of 41, and gave moments to 30 of 43 that have no magnetic order."}, "notes": ["The moments are spins alone, and a site's is that within a sphere whose radius is about 0.4 of its atom's shortest bond.", "The values with spin–orbit coupling rest on a further run, with no atom moved and the spins started along c. All the others leave it out. A small change in an actinide's spin doesn't show that the coupling matters little.", "A partly filled 5f shell has several states in r²SCAN, and a calculation can end in one that is up to 0.1 eV per atom above the lowest, with another gap and another ranking of the magnetic orders.", "The moments on neptunium are the spins alone, without the orbital moment, which opposes the spin and is usually as large or larger. The real moments on neptunium, and their order, may be quite different, or they may vanish.", "r²SCAN puts the filled 5f levels of neptunium too high and the empty ones too low, which can close a gap.", "Without a U, r²SCAN can turn an insulating oxide or halide with moments into a metal.", "r²SCAN can give a metal moments that are too large, or that the real one lacks, and can choose the wrong order."], "caution": "Some of these results are doubtful; see the notes after them.", "structure": {"cell": {"a": 5.28, "c": 9.444}, "sites": [["Ag", "2b", 0, 0, 0], ["Rh", "2c", "1/3", "2/3", 0.25], ["Np", "2d", "2/3", "1/3", 0.25], ["O", "12i", 0.0105, 0.3606, 0.1347]], "relaxed_in": "r²SCAN", "starting_structure": "a calculated one from the Alexandria database"}, "values": {"magnetic_order": "antiferromagnetic", "kind_of_order_is_decided_in_this_method": true, "net_moment_μB_per_formula_unit": 0.0, "site_moments_μB": {"Rh": [0.2, -0.2], "Np": [1.02, -1.02]}, "with_spin_orbit": {"sizes_of_spin_moments_μB": {"Rh": 0.16, "Np": 0.94}}, "without_it_on_the_same_k_points": {"sizes_of_spin_moments_μB": {"Rh": 0.19, "Np": 1.02}}, "list_of_orders": [{"order": "the ground state's order (spins opposed in none of the Np–Np pairs at 5.28 Å and all at 5.62 Å)", "energy_meV_per_magnetic_atom": -8.3}, {"order": "spins opposed in none of the Np–Np pairs at 5.28 Å and half at 5.62 Å", "energy_meV_per_magnetic_atom": -2.1}, {"order": "spins opposed in 2/3 of the Np–Np pairs at 5.28 Å and 1/3 at 5.62 Å", "energy_meV_per_magnetic_atom": -0.4}, {"order": "parallel spins", "energy_meV_per_magnetic_atom": 0}]}, "ground_state": {"method": "r²SCAN", "program": "dft", "energy_above_hull_meV_per_atom": 61}, "notes_on_the_results": {"notes": ["By their coarse meshes of k-points, the list's energies can be several meV off.", "Spins are parallel out to 5.28 Å, and opposed in all of the Np–Np pairs at 5.62 Å and in all at 7.71 Å. The spins form alternating (001) layers, 4.7 Å apart.", "This is the lowest state found from 17 collinear starts. The list's distances and energies, per Np, are from rougher runs with fewer k-points, on the structure relaxed from parallel spins. With the full k-points, and relaxed only where that promised a gain, this state lies 6.0 meV per Np below parallel spins. Relaxing this order promised next to no gain, so its structure is the one to which the parallel start relaxed. The list leaves out further states, from 0.0 up."]}}